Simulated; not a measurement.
{"formula": "CsRbCaBr4", "space_group": "I4mm", "property": "band gap", "method": {"name": "HSE06, without phonons or spin–orbit coupling, but for the values that name the coupling", "program": "dft"}, "notes": ["Coordinates of k are in the reciprocal axes of the conventional cell."], "values": {"band_gap_eV": 5.46, "gap_type": "indirect", "valence_top_at": "zone-boundary point k = (0.5, 0.5, 0)", "conduction_bottom_at": "Γ", "least_direct_gap_eV": 5.6, "least_direct_gap_at": "Γ", "band_gap_with_spin_orbit_eV": 5.4}, "structure": {"cell": {"a": 5.592, "c": 17.548}, "sites": [["Cs", "2a", 0, 0, 0], ["Rb", "2a", 0, 0, 0.281], ["Ca", "2a", 0, 0, 0.64], ["Br", "2a", 0, 0, 0.4761], ["Br", "2a", 0, 0, 0.8027], ["Br", "4b", 0, 0.5, 0.1441]], "relaxed_in": "r²SCAN+rVV10", "starting_structure": "a calculated one from the Alexandria database"}, "ground_state": {"method": "r²SCAN+rVV10", "program": "dft", "energy_above_hull_meV_per_atom": 27, "band_gap_eV": 4.86, "magnetic_order": "none"}, "notes_on_the_results": {"notes": ["The gap with spin–orbit coupling is HSE06's, less the 0.06 eV that the coupling takes from the gap in r²SCAN on this structure."], "on_the_method": {"known_error": "In our tests on ten ionic halides to which it gave 4 to 6 eV, HSE06 was 1.1 to 2.6 eV narrower than the measured band gap."}}, "run_times": {"this_property": ["HSE06 single point with band energies (7 atoms, 32 k-points, bands at 3 k-points): 7 s on 16 vCPUs (AMD EPYC).", "r²SCAN single point, 2 runs (7 atoms): 7 s (32 k-points) and 9 s (147 k-points) on 4 vCPUs (Intel Xeon).", "r²SCAN single point with band energies, 2 runs (7 atoms, 32 k-points): 14 s (bands at 14 k-points) and 25 s (bands at 50 k-points) on 4 vCPUs (Intel Xeon).", "r²SCAN+SOC single point with band energies (7 atoms, 32 k-points, with a search for the band edges over many further k-points): 12 s on 16 vCPUs (AMD EPYC).", "Together these used 8.7 vCPU-minutes.", "Of these, the runs added for a study of the band edges with spin–orbit coupling (methods run: r²SCAN, r²SCAN+SOC) used 6.9 vCPU-minutes.", "A calculation may also rest on runs that weren't added for it."]}}